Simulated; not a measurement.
{"formula": "La4N2S3", "space_group": "C2/m", "property": "relaxed structure and formation energy", "method": {"name": "r²SCAN+rVV10", "program": "dft", "known_error": "On compounds with a large volume per atom in our tests, it missed measured formation enthalpies by 0.06 eV per atom and volumes by 1.7% on average. Its competing phases and elements may have used any of our builds. Put on one zero, their energies agreed within 0.13 meV per atom in nine of ten, but about one magnetic run in fifty ended in another state."}, "notes": ["A learned potential took the relaxation's first steps, and DFT finished it. No distortion of lower symmetry was looked for, except any that an order of spins or orbitals brings, so the crystal may be unstable against one.", "The hull is built from a list of measured and predicted phases of these elements, in the same method. Most of those were relaxed by a learned potential and then loosely by DFT, which in a few left the potential's cell as it was.", "A label such as La1 counts that element's sites, in the structure's order.", "The formation energy is relative to double hcp La, N₂ molecules and orthorhombic S₈.", "The gap in r²SCAN+rVV10 is typically 20 to 30% too narrow, by our tests."], "values": {"formation_energy_eV_per_atom": -2.222, "energy_above_hull_meV_per_atom": 15, "cohesive_energy_eV_per_atom": 6.19, "band_gap_eV": 1.61, "gap_is_direct": false, "least_direct_gap_eV": 1.66, "density_g_per_cm3": 5.04, "volume_Å3_per_atom": 24.89, "magnetic_order": "none", "dimensions_of_bonding": 3, "is_polar": false, "nearest_neighbours_Å": {"La–N": 2.25, "La–S": 2.9}, "neighbours": {"La1": "3 N (1 at 2.37 and 2 at 2.47 Å) and 3 S (1 at 3.05 and 2 at 3.12 Å)", "La2": "1 N at 2.25 Å and 5 S (2 at 2.90, 2 at 2.96 and 1 at 3.18 Å) [LaNS₅ octahedron, uneven bonds, angles 84 to 103°]", "N": "4 La (1 at 2.25, 1 at 2.37 and 2 at 2.47 Å)", "S1": "6 La (4 at 2.96 and 2 at 3.05 Å)", "S2": "5 La (2 at 2.90, 2 at 3.12 and 1 at 3.18 Å)"}, "shortest_distances_of_other_pairs_Å": {"La–La": 3.68}, "lowest_mixture_of_other_formulas": [{"formula": "La3NS3", "space_group": "Pnma", "share_of_atoms": 0.778, "formation_energy_eV_per_atom": -2.369, "structure_is_from": "the Materials Project"}, {"formula": "LaN", "space_group": "I4mm", "share_of_atoms": 0.222, "formation_energy_eV_per_atom": -1.593, "structure_is_from": "our own calculations"}], "energy_above_that_mixture_meV_per_atom": -25}, "structure": {"cell": {"a": 13.697, "b": 4.08, "c": 10.652, "beta": 131.17}, "sites": [["La", "4i", 0.2555, 0, 0.3609], ["La", "4i", 0.4365, 0, 0.1384], ["N", "4i", 0.349, 0, 0.6434], ["S", "2a", 0, 0, 0], ["S", "4i", 0.1597, 0, 0.7729]], "relaxed_in": "r²SCAN+rVV10", "before_relaxation": {"source": "a calculated one from the Open Quantum Materials Database", "space_group": "C2/m", "cell": {"a": 13.798, "b": 4.078, "c": 10.555, "beta": 130.32}, "sites": [["La", "4i", 0.2489, 0, 0.3544], ["La", "4i", 0.4364, 0, 0.1425], ["N", "4i", 0.3519, 0, 0.6417], ["S", "2a", 0, 0, 0], ["S", "4i", 0.1682, 0, 0.7804]]}}, "notes_on_the_results": {"notes": ["Through its 3 N and 3 S, La1 shares edges with 9 La, and corners with 4 La (La–N/S–La 124 to 180°). Through its 1 N and 5 S, La2 shares edges with 10 La, and corners with 5 La (La–N/S–La 124 to 180°).", "The crystal lies 15 meV per atom above another structure of this formula, one from the Materials Project in space group Pnnm. That structure has a formation energy of −2.237 eV per atom and 23.3 Å³ per atom, and is listed with 18 atoms in its primitive cell. On its own mesh of k-points, that structure's gap is 1.4 eV in r²SCAN+rVV10. The Materials Project or the COD lists a sample in that space group.", "The LaN in the mixture lies 10 meV per atom below a measured form, which is in space group Fm-3m (COD 1537959).", "The relaxed crystal is itself among the listed phases, one built by analogy with a form of Sm₄N₂S₃.", "No moments survive from a start with parallel spins.", "The band gap is indirect, from the zone-boundary point k = (1, 0, −0.5) to the zone-boundary point k = (1, 0, −1). The least direct gap lies at the zone-boundary point k = (1, 0, −0.5). Here k is in the reciprocal axes of the conventional cell."]}, "run_times": {"relaxation_and_ground_state": ["The learned potential PET-MAD, first guess at the structure, which DFT may not use (9 atoms): 12 s on 4 vCPUs (Intel Xeon).", "r²SCAN+rVV10 single point, 2 runs (9 atoms): 15 s (48 k-points, spin-polarised) and 18 s (180 k-points) on 4 vCPUs (AMD EPYC).", "r²SCAN+rVV10 relaxation (9 atoms, 48 k-points, 7 steps): 10 s on 16 vCPUs (AMD EPYC).", "r²SCAN+rVV10 single point with band energies (9 atoms, 48 k-points, bands at 90 k-points): 10 s on 16 vCPUs (AMD EPYC).", "r²SCAN+rVV10 single point with band energies (9 atoms, 48 k-points, bands at 23 k-points): 10 s on 4 vCPUs (AMD EPYC).", "Together these used 9.0 vCPU-minutes."]}}